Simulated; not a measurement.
{"formula": "EuIr2Ge2", "space_group": "I4/mmm", "property": "magnetic ground state among collinear orders", "method": {"name": "r²SCAN", "program": "dft", "known_error": "On compounds whose moments are Eu's in our tests, it told rightly whether a magnet has a net moment or is an antiferromagnet in 40 of 65, gave a net moment to 25 of the 51 antiferromagnets, and gave moments to all 6 that have no magnetic order. Its competing phases and elements may have used one too. Put on one zero, their energies agreed within 0.13 meV per atom in nine of ten, but about one magnetic run in fifty ended in another state."}, "notes": ["The moments are spins alone, and a site's is that within a sphere whose radius is about 0.4 of its atom's shortest bond.", "The values with spin–orbit coupling rest on a further run, with no atom moved and the spins started along c. All the others leave it out.", "The polarisation is averaged over about 0.1 eV.", "Eu's filled 4f levels lie too high, and can add states of one spin at the Fermi level, so the polarisation may be far too large.", "r²SCAN puts Eu's filled 4f levels too high, which narrows the gap of a compound of divalent Eu or closes it, and its volume can be 5% too small.", "r²SCAN can choose the wrong magnetic order in a metal."], "caution": "Some of these results are doubtful; see the notes after them.", "structure": {"cell": {"a": 4.175, "c": 10.524}, "sites": [["Eu", "2a", 0, 0, 0], ["Ir", "4d", 0, 0.5, 0.25], ["Ge", "4e", 0, 0, 0.3735]], "relaxed_in": "r²SCAN", "starting_structure": "a calculated one from the Materials Project"}, "values": {"magnetic_order": "ferromagnetic", "kind_of_order_is_decided_in_this_method": false, "net_moment_μB_per_formula_unit": 6.95, "magnetisation_T": 0.88, "site_moments_μB": {"Eu": 6.76}, "spin_polarisation_at_fermi_level_percent": 45, "with_spin_orbit": {"sizes_of_spin_moments_μB": {"Eu": 6.72}, "net_spin_moment_μB_per_formula_unit": 6.89}, "without_it_on_the_same_k_points": {"sizes_of_spin_moments_μB": {"Eu": 6.76}, "net_spin_moment_μB_per_formula_unit": 6.96}, "list_of_orders": [{"order": "parallel spins", "energy_meV_per_magnetic_atom": 0}, {"order": "spins opposed in none of the Eu–Eu pairs at 4.17 Å and all at 6.03 Å", "energy_meV_per_magnetic_atom": 1.8}, {"order": "spins opposed in all of the Eu–Eu pairs at 4.17 Å and half at 6.03 Å", "energy_meV_per_magnetic_atom": 5.3}, {"order": "spins opposed in half of the Eu–Eu pairs at 4.17 Å and half at 6.03 Å", "energy_meV_per_magnetic_atom": 9.6}]}, "ground_state": {"method": "r²SCAN", "program": "dft", "energy_above_hull_meV_per_atom": 0}, "notes_on_the_results": {"notes": ["By their coarse meshes of k-points, the list's energies can be several meV off.", "Learned potentials relaxed some other structures of this formula and put them higher, and DFT didn't calculate them, so one may still be lower.", "The magnetic order is undecided, since the lowest states are too close to rank with confidence. One of them has opposed spins and no net moment, and the values are for another.", "This is the lowest state found from four collinear starts. The list's distances and energies, per Eu, are from rougher runs with fewer k-points, on the structure relaxed from parallel spins. With the full k-points, and relaxed only where that promised a gain, the best other state lies 3.4 meV per Eu higher.", "Spin–orbit coupling takes the ground state's density of states at the Fermi level from 0.47 to 0.59 per eV per atom."]}}